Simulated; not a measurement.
{"formula": "NaGdTiO4", "space_group": "Pbcm", "property": "magnetic ordering temperature, exchange couplings and magnons", "method": {"name": "r²SCAN fit to collinear orders' energies, with a classical Monte Carlo", "program": "The DFT code and UppASD 6.0.2", "known_error": "Our tests had too few crystals with such spins to give its error."}, "notes": ["The couplings are from the energies of collinear orders, with the relaxed crystal held. 15 runs were made, in cells of up to 56 atoms. The k-meshes have 16 to 36 points.", "The Curie–Weiss temperature is much rougher than an ordering temperature, and can have the wrong sign where couplings compete.", "A coupling's neighbours are the number of such pairs that an atom of its first site has, on average.", "With the same couplings, quantum spins S would have mean-field and Curie–Weiss temperatures (S + 1)/S times as large as these classical ones.", "The model leaves out the spins' dipolar energy, which matters where they order at a few kelvin.", "The remaining notes are on the crystal's structure and ground state.", "In a wide-gap oxide of Ti, V, Nb, Ta, Mo or W, the gap in r²SCAN is typically 0 to 15% below the measured edge of absorption, by our tests.", "r²SCAN can choose the wrong magnetic order, or give one to a crystal that really has none."], "caution": "Some of these results are doubtful; see the notes after them.", "values": {"neel_temperature_K": 2.8, "mean_field_temperature_K": 6.5, "curie_weiss_temperature_K": -14, "model_keeps_the_order": true, "magnon_bandwidth_meV": 0.71, "fastest_magnon_speed_km_per_s": 0.28, "mean_spins_with_what_they_induce_μB": {"Gd": 7.0}, "chief_couplings": [{"pair": "Gd–Gd", "distance_Å": 3.6, "neighbours": 2, "spins": "opposed", "J_meV": -0.58}, {"pair": "Gd–Gd", "distance_Å": 3.77, "neighbours": 2, "spins": "opposed", "J_meV": -0.55}, {"pair": "Gd–Gd", "distance_Å": 3.8, "neighbours": 2, "spins": "parallel", "J_meV": -0.46}, {"pair": "Gd–Gd", "distance_Å": 3.91, "neighbours": 2, "spins": "opposed", "J_meV": -0.17}, {"pair": "Gd–Gd", "distance_Å": 5.25, "neighbours": 2, "spins": "parallel", "J_meV": -0.03}, {"pair": "Gd–Gd", "distance_Å": 5.35, "neighbours": 2, "spins": "parallel", "J_meV": 0.04}, {"pair": "Gd–Gd", "distance_Å": 6.37, "neighbours": 2, "spins": "opposed", "J_meV": 0.0}]}, "structure": {"cell": {"a": 12.571, "b": 5.353, "c": 5.252}, "sites": [["Na", "4d", 0.0854, 0.0016, 0.25], ["Gd", "4d", 0.3929, 0.0203, 0.25], ["Ti", "4d", 0.2329, 0.5073, 0.25], ["O", "4c", 0.2564, 0.25, 0], ["O", "4c", 0.7181, 0.25, 0], ["O", "4d", 0.0951, 0.5399, 0.25], ["O", "4d", 0.4334, 0.4417, 0.25]], "relaxed_in": "r²SCAN", "starting_structure": "a calculated one from the Materials Project"}, "ground_state": {"method": "r²SCAN", "program": "dft", "energy_above_hull_meV_per_atom": 13, "magnetic_order": "antiferromagnetic"}, "notes_on_the_results": {"notes": ["They are fitted to E = −Σ J e·e over pairs of unit vectors, so a positive J favours parallel spins. There are 8 couplings, out to 10.2 Å, which take in those of longer bonds. Of the couplings, 1 is too small to tell from none, and taken as none. The fit has no separate term for 3 bonds within that reach, the shortest at 6.48 Å, so their couplings are either missing or taken in by others. The fit misses the energies by 0.00 meV per spin, where those energies span 2.6 meV per spin.", "All of one atom's couplings add up to: Gd +1.69 meV. In such a sum each counts as positive where it favours this order. In the model, parallel spins lie 2.6 meV per spin above this order, with the structure held.", "In the model this order is stable against every small turn, so no spiral, canting or other order lies lower.", "In one direction its order has next to no stiffness, since its layers or chains are hardly coupled or since couplings cancel, and a lone layer or chain of such spins never quite orders. So the Monte Carlo's figure is only an estimate: the temperature at which the order spreads across the finite sample that was simulated, or across one of its layers. Whether and where the real crystal orders would depend on its anisotropy and on quantum fluctuations, which are left out. Couplings that oppose this order cancel 37% of those that favour it. The Monte Carlo's figure is sensitive to errors in that share.", "The magnons are from linear spin-wave theory without anisotropy. The long waves' speed in the slowest direction couldn't be settled."]}, "run_times": {"this_property": ["r²SCAN single point, 3 runs (28 atoms, 36 k-points, spin-polarised): 42 to 67 s each on 4 vCPUs (AMD EPYC), summing to 2.9 min.", "r²SCAN single point, 12 runs (spin-polarised): from 14 s (28 atoms, 36 k-points) to 42 s (56 atoms, 16 k-points) on 16 vCPUs (AMD EPYC), summing to 5.6 min.", "UppASD, classical Heisenberg Monte Carlo temperature scan with the model's ground state and spin waves (4 spins and 28 couplings per cell, supercells of some thousands of spins): 58 s on 16 vCPUs (AMD EPYC).", "Together these used 1.9 vCPU-hours."]}}